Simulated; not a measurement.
{"formula": "Bi2WO6", "space_group": "Pca2_1", "property": "relaxed structure and formation energy", "method": {"name": "r²SCAN", "program": "dft", "known_error": "On oxides and halides in our tests, it missed measured formation enthalpies by 0.07 eV per atom and volumes by 1% on average. Its competing phases and elements may have used one too. Put on one zero, their energies agreed within 0.13 meV per atom in nine of ten, but about one magnetic run in fifty ended in another state."}, "notes": ["The values with spin–orbit coupling rest on a further run, with no atom moved. All the others leave it out. In our tests on four compounds of Pb, formation energies lay 0.12 eV per atom below measured enthalpies on average without the coupling, and 0.03 below with it.", "The hull is built from a list of measured and predicted phases of these elements, in the same method. Most of those were relaxed by a learned potential and then loosely by DFT, which in a few left the potential's cell as it was.", "In our tests the cohesive energies of 22 transition metals missed by 0.4 eV per atom on average, and a compound carries its elements' errors in proportion.", "Without spin–orbit coupling, which lowers free atoms of Tl, Pb, Bi and Po, the cohesive energy is too high.", "A label such as Bi1 counts that element's sites, in the structure's order.", "The formation energy is relative to rhombohedral Bi, bcc W and O₂ molecules."], "values": {"formation_energy_eV_per_atom": -1.844, "energy_above_hull_meV_per_atom": 0, "cohesive_energy_eV_per_atom": 5.13, "band_gap_eV": 2.57, "gap_is_direct": true, "least_direct_gap_eV": 2.57, "density_g_per_cm3": 9.28, "volume_Å3_per_atom": 13.87, "magnetic_order": "none", "formation_energy_with_spin_orbit_eV_per_atom": -1.732, "band_gap_with_spin_orbit_eV": 2.54, "least_direct_gap_with_spin_orbit_eV": 2.54, "dimensions_of_bonding": 3, "is_polar": true, "nearest_neighbours_Å": {"W–O": 1.79, "Bi–O": 2.18}, "neighbours": {"Bi1": "6 O at 2.18 to 2.57 Å", "Bi2": "7 O (6 at 2.18 to 2.57 and 1 at 3.01 Å) [3 more O at 3.51 to 3.61 Å]", "W": "6 O (4 at 1.79 to 1.87 and 2 at 2.17 to 2.18 Å) [WO₆ octahedron, uneven bonds, angles 80 to 100°]", "O1 and O2": "1 W at 1.87 Å and 2 Bi at 2.42 to 2.55 Å", "O3": "2 W at 1.79 and 2.18 Å (161° apart)", "O4": "2 W at 1.80 and 2.17 Å (152° apart) and 1 Bi at 3.01 Å", "O5 and O6": "4 Bi at 2.18 to 2.57 Å"}, "shortest_distances_of_other_pairs_Å": {"Bi–Bi": 3.7, "Bi–W": 3.84, "W–W": 3.85}, "lowest_mixture_of_other_formulas": [{"formula": "Bi2W2O9", "space_group": "Pbcn", "share_of_atoms": 0.578, "formation_energy_eV_per_atom": -1.993, "structure_is_from": "the Materials Project"}, {"formula": "Bi6WO12", "space_group": "R-3", "share_of_atoms": 0.422, "formation_energy_eV_per_atom": -1.537, "structure_is_from": "Alexandria"}], "energy_above_that_mixture_meV_per_atom": -44}, "measured": ["Measured at 296 K: a = 5.434 Å, b = 16.432 Å and c = 5.456 Å (Okudera et al., Acta Crystallographica B, 2018; COD 2108252). The relaxed volume is 2.5% larger. In the measured cell, the relaxed fractional coordinates put every atom within 0.15 Å of its measured place.", "Measured: density 9.5 g/cm³.", "Measured: formation enthalpy -1441 kJ/mol (oxide-melt solution calorimetry).", "Measured: volume 13.55 Å³/atom (diffraction)."], "structure": {"cell": {"a": 5.48, "b": 16.569, "c": 5.5}, "sites": [["Bi", "4a", 0.0228, 0.0768, 0], ["Bi", "4a", 0.0242, 0.5768, 0.4917], ["W", "4a", -0.0042, 0.7503, 0.0297], ["O", "4a", 0.0701, 0.1422, 0.6092], ["O", "4a", 0.0755, 0.643, 0.0977], ["O", "4a", 0.2149, 0.7694, 0.7952], ["O", "4a", 0.2283, 0.2688, 0.8498], ["O", "4a", 0.2356, 1.0003, 0.2863], ["O", "4a", 0.2352, 0.5005, 0.7766]], "relaxed_in": "r²SCAN", "before_relaxation": {"source": "a measured one from the Crystallography Open Database", "space_group": "Pca2_1", "cell": {"a": 5.434, "b": 16.432, "c": 5.456}, "sites": [["Bi", "4a", 0.0141, 0.0747, 0], ["Bi", "4a", 0.0261, 0.5803, 0.488], ["W", "4a", 0.0016, 0.7512, 0.015], ["O", "4a", 0.045, 0.1388, 0.595], ["O", "4a", 0.071, 0.6435, 0.078], ["O", "4a", 0.205, 0.7651, 0.771], ["O", "4a", 0.212, 0.265, 0.848], ["O", "4a", 0.238, 0.999, 0.282], ["O", "4a", 0.241, 0.5032, 0.773]]}}, "notes_on_the_results": {"notes": ["DFT reaches this structure both by itself and after a learned potential has taken the relaxation's first steps. No distortion of lower symmetry was looked for, except any that an order of spins or orbitals brings, so the crystal may be unstable against one.", "Through its 6 O, Bi1 shares edges with 6 Bi, and corners with 2 Bi (Bi–O–Bi 115°) and 2 W. Through its 7 O, Bi2 shares edges with 6 Bi and 1 W, and corners with 2 Bi and 2 W. Through its 6 O, W shares an edge with 1 Bi, and corners with 4 Bi and 4 W (W–O–W 152 to 161°).", "Another structure of this formula, one from the Materials Project in space group Aea2, is level with the crystal, and has nearly the same volume.", "The relaxed crystal is itself among the listed phases, one from the Materials Project, and the Materials Project or the COD lists a sample in its space group.", "No moments survive from a start with parallel spins.", "The band gap is direct, at Γ.", "Without spin–orbit coupling, a wide gap in r²SCAN of an oxide of Bi is typically within about 10% of the measured edge of absorption."]}, "run_times": {"relaxation_and_ground_state": ["The learned potential PET-MAD, first guess at the structure, which DFT may not use (36 atoms): 10 s on 4 vCPUs (AMD EPYC).", "r²SCAN single point, 3 runs (36 atoms): from 24 s (12 k-points) to 61 s (18 k-points, spin-polarised) on 4 vCPUs (AMD EPYC), summing to 2.4 min.", "r²SCAN single point (36 atoms, 100 k-points): 31 s on 16 vCPUs (Intel Xeon).", "r²SCAN relaxation, 2 runs (36 atoms): 18 s (18 k-points, 8 steps) and 20 s (12 k-points, 7 steps) on 16 vCPUs (AMD EPYC).", "r²SCAN single point with band energies (36 atoms, 18 k-points, bands at 47 k-points): 32 s on 16 vCPUs (AMD EPYC).", "r²SCAN single point with band energies (36 atoms, 18 k-points, bands at 4 k-points): 36 s on 4 vCPUs (AMD EPYC).", "r²SCAN+SOC single point with band energies (36 atoms, 12 k-points, bands at 13 k-points): 47 s on 16 vCPUs (AMD EPYC).", "Together these used 52 vCPU-minutes."]}}